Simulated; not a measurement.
{"formula": "Hf4RhN2", "space_group": "Cmcm", "property": "relaxed structure and formation energy", "method": {"name": "r²SCAN", "program": "dft", "known_error": "On compounds other than oxides and halides in our tests, it missed measured formation enthalpies by 0.06 eV per atom and volumes by 1.6% on average. Its competing phases and elements may have used any of our builds. Put on one zero, their energies agreed within 0.13 meV per atom in nine of ten, but about one magnetic run in fifty ended in another state."}, "notes": ["A learned potential took the relaxation's first steps, and DFT finished it. No distortion of lower symmetry was looked for, except any that an order of spins or orbitals brings, so the crystal may be unstable against one.", "The values with spin–orbit coupling rest on a further run, with no atom moved. All the others leave it out.", "The hull is built from a list of measured and predicted phases of these elements, in the same method. Most of those were relaxed by a learned potential and then loosely by DFT, which in a few left the potential's cell as it was.", "In our tests the cohesive energies of 22 transition metals missed by 0.4 eV per atom on average, and a compound carries its elements' errors in proportion.", "The states at the Fermi level are averaged over about 0.1 eV.", "A label such as Hf1 counts that element's sites, in the structure's order.", "The formation energy is relative to hcp Hf, fcc Rh and N₂ molecules.", "Our list of phases has no other structure of this formula, so none was compared."], "structure": {"cell": {"a": 3.265, "b": 11.018, "c": 11.643}, "sites": [["Hf", "4a", 0, 0, 0], ["Hf", "4c", 0, 0.4253, 0.25], ["Hf", "8f", 0, 0.2673, 0.6092], ["Rh", "4c", 0, 0.1095, 0.25], ["N", "8f", 0, 0.3661, 0.0582]], "relaxed_in": "r²SCAN", "before_relaxation": {"source": "a calculated one from the Alexandria database", "space_group": "Cmcm", "cell": {"a": 3.279, "b": 11.047, "c": 11.695}, "sites": [["Hf", "4a", 0, 0, 0], ["Hf", "4c", 0, 0.4253, 0.25], ["Hf", "8f", 0, 0.2671, 0.6086], ["Rh", "4c", 0, 0.109, 0.25], ["N", "8f", 0, 0.3663, 0.0587]]}}, "values": {"formation_energy_eV_per_atom": -1.405, "energy_above_hull_meV_per_atom": 26, "cohesive_energy_eV_per_atom": 7.19, "band_gap_eV": 0.0, "states_at_fermi_level_per_eV_per_atom": 0.39, "unenhanced_sommerfeld_coefficient_mJ_per_K2_per_mol_of_atoms": 0.91, "density_g_per_cm3": 13.4, "volume_Å3_per_atom": 14.96, "magnetic_order": "none", "formation_energy_with_spin_orbit_eV_per_atom": -1.405, "band_gap_with_spin_orbit_eV": 0.0, "states_at_fermi_level_with_spin_orbit_per_eV_per_atom": 0.38, "dimensions_of_bonding": 3, "is_polar": false, "nearest_neighbours_Å": {"Hf–N": 2.23, "Hf–Rh": 2.6}, "neighbours": {"Hf1": "4 N at 2.30 Å, 2 Rh at 3.15 Å and 12 Hf at 3.21 to 3.44 Å", "Hf2": "2 N at 2.33 Å (147° apart), 2 Rh at 2.60 Å and 10 Hf (4 at 3.14, 2 at 3.27 and 4 at 3.44 Å)", "Hf3": "3 N (1 at 2.23 and 2 at 2.28 Å), 2 Rh at 2.68 Å and 10 Hf at 3.05 to 3.29 Å", "Rh": "8 Hf (2 at 2.60, 4 at 2.68 and 2 at 3.15 Å)", "N": "6 Hf at 2.23 to 2.33 Å [NHf₆ octahedron, angles 85 to 96°]"}, "shortest_distances_of_other_pairs_Å": {"Rh–Rh": 3.27}, "lowest_mixture_of_other_formulas": [{"formula": "Hf4Rh2N", "space_group": "Fd-3m", "share_of_atoms": 0.5, "formation_energy_eV_per_atom": -1.166, "structure_is_by_analogy": true}, {"formula": "Hf3N2", "space_group": "R-3m", "share_of_atoms": 0.357, "formation_energy_eV_per_atom": -1.608, "structure_is_from": "the Materials Project"}, {"formula": "HfN", "space_group": "P6_3/mmc", "share_of_atoms": 0.143, "formation_energy_eV_per_atom": -1.918, "structure_is_from": "OQMD"}], "energy_above_that_mixture_meV_per_atom": 26}, "notes_on_the_results": {"notes": ["Through its 4 N, Hf1 shares edges with 4 Hf, and corners with 12 Hf (Hf–N–Hf 93 to 178°). Through its 2 N, Hf2 shares corners with 10 Hf (Hf–N–Hf 86 to 167°). Through its 3 N, Hf3 shares edges with 3 Hf, and corners with 9 Hf (Hf–N–Hf 86 to 178°). That count leaves out Rh.", "The HfN in the mixture lies 39 meV per atom below a measured form, which is in space group Fm-3m (COD 1539063).", "No lower state came from starting with parallel or opposed spins."]}, "run_times": {"relaxation_and_ground_state": ["The learned potential PET-MAD, first guess at the structure, which DFT may not use (14 atoms): 9 s on 4 vCPUs (AMD EPYC).", "r²SCAN single point, 3 runs (14 atoms): from 24 s (192 k-points, light settings) to 64 s (48 k-points, spin-polarised) on 4 vCPUs (Intel Xeon), summing to 2.0 min.", "r²SCAN single point, 9 runs: from 8 s (14 atoms, 225 k-points, spin-polarised, light settings) to 35 s (28 atoms, 96 k-points, spin-polarised, light settings) on 16 vCPUs, summing to 3.1 min.", "r²SCAN relaxation, 2 runs (14 atoms): 12 s (192 k-points, 5 steps) and 35 s (450 k-points, 4 steps) on 16 vCPUs.", "r²SCAN single point with band energies (14 atoms, 240 k-points, bands at 206 k-points): 19 s on 16 vCPUs (AMD EPYC).", "r²SCAN single point with density of states (14 atoms, 96 k-points, 768-point k-mesh for the density of states): 10 s on 16 vCPUs (AMD EPYC).", "r²SCAN+SOC single point with density of states (14 atoms, 96 k-points, 768-point k-mesh for the density of states): 35 s on 16 vCPUs (AMD EPYC).", "Together these used 87 vCPU-minutes."]}}